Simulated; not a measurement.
{"formula": "WMoSe2S2", "space_group": "P3m1", "property": "refractive index and optical absorption", "method": {"name": "r²SCAN+rVV10 by independent particles, moved to HSE06's gap, without excitons, local fields, phonons or spin–orbit coupling", "program": "dft", "known_error": "In our tests on 54 crystals with direct gaps over 1.2 eV, it missed the refractive index measured below the gap by 3% on average, while Abbe numbers were about a quarter too high, and absorption near the edge was often only half the measured."}, "notes": ["Local fields would lower the index and the absorption most for light polarised perpendicular to its layers. In our tests on four layered semiconductors, that index less the one within the layers was 0.2 to 0.6 too high, so a large birefringence may be half the real one, and a small one many times too small or of the wrong sign. If p, d or f levels of W form a band edge, spin–orbit coupling mixes them, which can brighten a weak or forbidden transition, though not one that parity forbids, and can shrink the spread between polarisations.", "The remaining notes are on the crystal's structure and ground state.", "With spin–orbit coupling a gap in r²SCAN+rVV10 is usually too narrow, so it needn't be nearer the real one than the gap without."], "caution": "Some of these results are doubtful; see the notes after them.", "structure": {"cell": {"a": 3.234, "c": 25.594}, "sites": [["W", "1a", 0, 0, 0], ["W", "1b", "1/3", "2/3", 0.2505], ["Mo", "1a", 0, 0, 0.5002], ["Mo", "1b", "1/3", "2/3", 0.7497], ["Se", "1a", 0, 0, 0.1845], ["Se", "1a", 0, 0, 0.3165], ["Se", "1a", 0, 0, 0.684], ["Se", "1a", 0, 0, 0.8154], ["S", "1b", "1/3", "2/3", 0.0602], ["S", "1b", "1/3", "2/3", 0.4402], ["S", "1b", "1/3", "2/3", 0.5603], ["S", "1b", "1/3", "2/3", 0.9398]], "relaxed_in": "r²SCAN+rVV10", "starting_structure": "a calculated one from the Alexandria database"}, "values": {"refractive_index_at_long_wavelengths": 3.51, "electronic_permittivity": 12.3, "refractive_index_at_589_nm": 4.39, "refractive_index_at_589_nm_by_polarisation": {"across c": 4.86, "along c": 3.3}, "birefringence_at_long_wavelengths": 0.751, "birefringence_at_589_nm": 1.563, "abbe_number": null, "onset_of_direct_absorption_at_1_per_μm_eV": 1.83, "onset_above_band_gap_eV": 0.95, "onset_of_direct_absorption_at_10_per_μm_eV": 2.1, "direct_absorption_at_589_nm_per_μm": 10, "efficiency_of_an_ideal_solar_cell_0.5_μm_thick_by_direct_absorption_percent": 10.8}, "ground_state": {"method": "r²SCAN+rVV10", "program": "dft", "energy_above_hull_meV_per_atom": 29, "magnetic_order": "none"}, "notes_on_the_results": {"notes": ["Every transition is moved up by 0.24 eV, which makes the least direct gap 0.91 eV, as in HSE06. The band gap in HSE06 is 0.88 eV, and without phonons nothing is absorbed between the two.", "The transition across r²SCAN+rVV10's least direct gap, at K, is forbidden or nearly so: its Kane energy 2|p|²/m is under 0.01 eV. The first transition at that point whose mean Kane energy is 1 eV or more lies 0.93 eV higher.", "Direct absorption that is under 1 per μm, but can still matter in a thick piece, begins at the least direct gap of 0.91 eV.", "Some polarisation reaches 1 per μm at 1.82 eV, and at 2.36 eV all of them do, a spread of 0.54 eV. By axis, it is first reached at 1.82 eV across c and 2.36 eV along c.", "Up to 8 eV, the mean ε₂, smoothed by 0.1 eV, has peaks of 16 at 3.1 eV and 13 at 5.2 eV.", "Light of 589 nm lies above the direct gap, so the index there is the real part of a complex one, which we haven't tested and which can change fast with the wavelength. The mean index rises by 0.3555 from 656 to 486 nm, for an Abbe number of 9.5, which doesn't count, since the crystal absorbs at or near those wavelengths.", "Sunlight (AM1.5G) offers 52.1 mA/cm² above the band gap of 0.88 eV, of which a film 500 nm thick on a mirror, with no reflection at its front, absorbs 20.7. With only the radiative loss of a perfect absorber with that gap, a film's efficiency would be 10.8%.", "Spin–orbit coupling, which is left out, narrows the least direct gap by 0.30 eV, and may move the onsets by as much. A solar cell's efficiency could be far from this one.", "The onsets share the error of HSE06's gap. In our tests on 27 semiconductors to which it gave under 1 eV, HSE06 missed the measured gap by 0.2 eV on average.", "The remaining notes are on the crystal's structure and ground state.", "The crystal's relaxation moved far from the starting structure.", "At its size, the gap in r²SCAN+rVV10 is typically 20 to 40% too narrow, by our tests, and can be under half the real one."]}, "run_times": {"this_property": ["HSE06 single point with band energies (12 atoms, 144 k-points, bands at 3 k-points): 75 s on 16 vCPUs (AMD EPYC).", "HSE06 single point (12 atoms, 144 k-points): 39 s on 16 vCPUs (AMD EPYC).", "r²SCAN+rVV10 single point with independent-particle optics (12 atoms, 144 k-points, 138 bands, k·p interpolation between the k-points): 80 s on 4 vCPUs (AMD EPYC).", "r²SCAN+rVV10 single point with independent-particle optics (12 atoms, 144 k-points, 1 k-point for the optics, 38 empty bands): 54 s on 4 vCPUs (AMD EPYC).", "Together these used 39 vCPU-minutes."]}}